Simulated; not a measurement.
{"formula": "ZrCuGa", "space_group": "Imm2", "property": "optical response and colour of a metal", "method": {"name": "r²SCAN", "program": "dft", "known_error": "In our tests on 21 metals, its reflectance near 633 nm missed the measured one by 4 percentage points in the median, but by 19 to 28 in copper, TiN and AuAl₂, and in an earlier test by 38 in VN."}, "notes": ["The spectrum is that of independent particles, without local fields or spin–orbit coupling. The free electrons' damping isn't calculated, but taken as 0.1 eV. The transitions between bands are smeared by 0.1 eV, and their lifetimes, which would smooth peaks and dips, are left out.", "A reflectance is a flat surface's at normal incidence, and the colour is that of its mirror reflection in daylight. They and ε are means over polarisations. The film is free-standing and has that mean ε, and the sunlight is AM1.5G. The sphere is far smaller than the wavelength, and a value for a range is a mean over photon energy.", "r²SCAN puts the filled d bands of Cu too high, so any transitions from them begin too low, in a true metal by some tenths of an eV.", "The lowest plasmon is taken as the first energy at which ε₁ rises through zero with an ε₂ under 2, or under 5 if that zero is sharp. The strongest peak of energy loss can lie far higher. Over 8 eV ε₁ often grazes zero, so the plasmon can be many eV wide, and another zero could have counted. Its energy hasn't been tested against measurement."], "structure": {"cell": {"a": 4.172, "b": 6.492, "c": 7.252}, "sites": [["Zr", "2a", 0, 0, 0], ["Zr", "2b", 0, 0.5, 0.0459], ["Cu", "4d", 0, 0.21, 0.355], ["Ga", "4d", 0, 0.2717, 0.6867]], "relaxed_in": "r²SCAN", "starting_structure": "a calculated one from the Alexandria database"}, "values": {"unscreened_plasma_energy_of_free_electrons_eV": 3.86, "least_unscreened_plasma_energy_over_polarisations_eV": 3.21, "polarisation_of_plasmon_and_onset": "along b", "lowest_plasmon_eV": 15.52, "interband_onset_eV": null, "reflectance_percent": {"450 nm": 41, "550 nm": 45, "633 nm": 49, "650 nm": 49}, "permittivity_at_633_nm": {"ε1": 1.6, "ε2": 16}, "interband_ε2": {"0.5 eV": 41, "0.75 eV": 36, "1 eV": 27, "1.25 eV": 20, "1.5 eV": 18, "2 eV": 15, "3 eV": 11, "5 eV": 11}, "colour_CIELAB": {"L*": 73, "a*": 0, "b*": 5, "C*": 5}, "sunlight_absorbed_by_an_opaque_piece_percent": 48, "daylight_through_a_10_nm_film_percent": 31, "width_of_hyperbolic_range_eV": 0.0, "absorption_of_a_small_sphere_in_water_um2_per_um3": {"400 to 700 nm": 16, "700 to 1350 nm": 6.7}, "mean_interband_ε2_from_800_to_2500_nm": 28}, "ground_state": {"method": "r²SCAN", "program": "dft", "energy_above_hull_meV_per_atom": 7, "magnetic_order": "none"}, "notes_on_the_results": {"notes": ["The free electrons' plasma energy is 3.86 eV (3.2 along a, 4.3 along b and 4.0 along c). The plasmon is given for light polarised along b, where the crystal conducts best. That polarisation's ε₁ first rises through zero at 2.63 eV, but with an ε₂ of 11 that is too damped to count as a plasmon. The lowest zero that is sharp, or has little loss, is the plasmon at 15.52 eV.", "Up to 8 eV, the mean ε₂ of the transitions between bands has a local peak of 14 at 4.4 eV. For light polarised along b, the ε₂ of the transitions between bands is already over 1 at 0.3 eV, the lowest energy that is looked at, so no onset is given. A clear window, in which it stays under 1 just above the plasmon, is looked for only where the plasmon lies under 5 eV.", "At 633 nm, by axis, ε is 5.5 + 14i along a, −3.2 + 17i along b and 2.6 + 17i along c. Depending on the polarisation, it reflects 43% along a, 55% along b and 49% along c, a contrast of 12 points.", "The absorption of a small sphere of it in water has no strong, clear peak between 0.5 and 5 eV, but rises to 46 μm² per μm³ by 5 eV. The sphere's plasmon needs ε₁ near −3.5 and a small ε₂.", "From 1.17 eV to 2.62 eV, ε₁ is negative for one polarisation and positive for another, and that is the widest of several such stretches. But to count as hyperbolic it has to be larger in size than ε₂ in both, and no such range is 0.05 eV wide. Within that stretch it comes nearest at 1.44 eV, where ε is 1.9 + 14i along a, −5.6 + 25i along b and 4.5 + 16i along c.", "The remaining notes are on the crystal's structure and ground state.", "The crystal lies 7 meV per atom above another structure of this formula, one built by analogy with a form of ZrAuGa, in space group P-6m2."]}, "run_times": {"this_property": ["r²SCAN single point with independent-particle optics (6 atoms, 576 k-points, 288-point k-mesh for the optics, 85 bands, k·p interpolation between the k-points): 60 s on 4 vCPUs (AMD EPYC)."]}}